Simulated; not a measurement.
{"formula": "V2O5", "space_group": "Pmmn", "property": "relaxed structure and ground state", "method": {"name": "PBEsol", "program": "dft", "in_general": "The crystal is relaxed with density functional theory in a plane-wave PAW code, using PBEsol, a GGA functional, with spin. DFT starts from a learned potential's guess (PET-MAD or PET-OMat) where that lies near the starting structure, and from the starting structure too where the guess goes far. A few collinear magnetic orders are tried wherever a moment survives, and the relaxation keeps the starting symmetry unless such an order lowers it. All this is at 0 K, for perfectly ordered crystals, without zero-point energy, spin–orbit coupling, a Hubbard U or long-range dispersion forces."}, "structure": {"origin_choice": 2, "cell": {"a": 3.538, "b": 11.511, "c": 4.369}, "sites": [["V", "4e", 0.25, 0.1014, 0.1125], ["O", "2a", 0.25, 0.25, 1.0065], ["O", "4e", 0.25, 0.1037, 0.4736], ["O", "4e", 0.25, 0.5685, 0.9938]], "relaxed_in": "PBEsol", "starting_structure": "a measured one from the Crystallography Open Database", "before_relaxation": {"space_group": "Pmmn", "origin_choice": 2, "cell": {"a": 3.564, "b": 11.512, "c": 4.368}, "sites": [["V", "4e", 0.25, 0.1012, 0.1083], ["O", "2a", 0.25, 0.25, 0.999], ["O", "4e", 0.25, 0.1043, 0.469], ["O", "4e", 0.25, 0.5689, 0.997]]}}, "values": {"volume_Å3_per_atom": 12.71, "density_g_per_cm3": 3.4, "formation_energy_eV_per_atom": -2.321, "band_gap_eV": 1.82, "least_direct_gap_eV": 2.08, "magnetic_order": "none"}, "measured": ["Measured at 292 K: a = 3.564 Å, b = 11.512 Å and c = 4.368 Å (Enjalbert and Galy, Acta Crystallographica C, 1986; COD 2020756). The relaxed volume is 0.7% smaller. In the measured cell, the relaxed fractional coordinates put every atom within 0.04 Å of its measured place."], "notes_on_the_results": {"notes": ["Relaxed V₂O₅: space group Pmmn, 14 atoms in the primitive cell, 12.71 Å³ per atom, 3.40 g/cm³", "Neighbours: V has 5 O (1 at 1.58 and 4 at 1.77 to 2.02 Å) [distorted VO₅ square pyramid]. O1 has 2 V at 1.77 Å (150° apart). O2 has 1 V at 1.58 Å. O3 has 3 V (2 at 1.87 and 1 at 2.02 Å). The shortest V–V distance is 3.09 Å.", "The strongest bonds, judged by their lengths, form layers, and the shortest contact between those is V–O at 2.79 Å. The longer bonds between the layers would make it count as three-dimensional if all were about 0.1 Å shorter, so calling it layered says little about how firmly the layers hold.", "Formation energy: −2.321 eV per atom, from bcc V (space group Im-3m) and O₂ molecules.", "Magnetism: no moments survive from a start with parallel spins.", "Band gap (PBEsol): 1.82 eV, indirect, from a point near k = (0.45, 0, 0.5) to Γ. The least direct gap is 2.08 eV, at the zone-boundary point k = (0, 0, 0.5). Here k is in the reciprocal axes of the conventional cell."]}, "run_times": {"this_calculation": ["PBEsol single point (14 atoms, 60 k-points, spin-polarised): 14 s on 4 vCPUs (Intel Xeon).", "PBEsol relaxation, 2 runs (14 atoms, 60 k-points): 15 s (2 steps) and 32 s (10 steps) on 4 vCPUs (Intel Xeon).", "PBEsol relaxation (14 atoms, 224 k-points, 2 steps): 6 s on 16 vCPUs (Intel Xeon).", "PBEsol single point with band energies, 3 runs (14 atoms, 60 k-points): from 9 s (bands at 6 k-points) to 11 s (bands at 18 k-points) on 4 vCPUs, summing to 31 s.", "Together these used 7.7 vCPU-minutes."]}}